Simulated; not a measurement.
{"formula": "Cd5(BO3)3F", "space_group": "Cm", "property": "dielectric response", "method": {"name": "r²SCAN perturbation theory, at 0 K", "program": "dft", "known_error": "In our tests against measurements, in r²SCAN, electronic permittivities of main-group and closed-shell compounds were typically 4% too high (65 crystals), and static ones under 20 were 4% off (85, mostly measured at room temperature)."}, "notes": ["The indices and the reflectance, at normal incidence, hold well below the gap and above the vibrations, and the polarisability is by Clausius and Mossotti's relation. A single permittivity is a mean over directions, and the single index and the reflectance follow from the mean electronic permittivity. The principal indices are listed lowest first, and the birefringence is their spread.", "Tensors have x along a and y in the plane of a and b, and a Born tensor is that of the atom at its site's listed position, with a row for each direction of the field. An element's sites are numbered in the structure's order.", "The listed frequencies are harmonic, at Γ and transverse, with each degenerate set given once. Stability away from Γ wasn't calculated.", "The static permittivity is for a cell that keeps its shape, so it leaves out any part from a piezoelectric strain.", "The remaining notes are on the crystal's structure and ground state.", "The gap of an oxide of Zn, Cd, In or tetravalent Sn in r²SCAN is often half the real one."], "structure": {"cell": {"a": 8.039, "b": 15.888, "c": 3.431, "beta": 99.59}, "sites": [["Cd", "2a", 0, 0, 0], ["Cd", "4b", 0.1076, 0.3813, 0.2874], ["Cd", "4b", 0.2296, 0.1765, 0.6274], ["B", "2a", 0.3512, 0, 0.6775], ["B", "4b", 0.4106, 0.3032, 0.0453], ["O", "2a", 0.1794, 0, 0.5796], ["O", "4b", 0.0497, 0.1448, 0.0613], ["O", "4b", 0.2552, 0.3263, 0.8391], ["O", "4b", 0.4215, 0.2273, 0.2394], ["O", "4b", 0.4373, 0.0753, 0.7259], ["F", "2a", 0.7947, 0, 0.395]], "relaxed_in": "r²SCAN", "starting_structure": "a measured one from the Crystallography Open Database"}, "values": {"static_permittivity": 12.2, "electronic_permittivity": 3.42, "ionic_permittivity": 8.74, "refractive_index": 1.85, "principal_refractive_indices": [1.81, 1.856, 1.884], "birefringence": 0.074, "reflectance_below_the_gap": 0.089, "electronic_polarisability_Å3_per_formula_unit": 23.0, "static_permittivity_tensor": [[9.11, 0, 1.66], [0, 16.6, 0], [1.66, 0, 10.8]], "electronic_permittivity_tensor": [[3.51, 0, 0.09], [0, 3.44, 0], [0.09, 0, 3.31]], "born_charges_e": [{"site": "Cd1", "mean": 2.47, "tensor": [[2.34, 0, -0.05], [0, 2.65, 0], [-0.02, 0, 2.42]]}, {"site": "Cd2", "mean": 2.43, "tensor": [[2.49, -0.02, 0.01], [-0.09, 2.24, -0.01], [0.03, 0.04, 2.55]]}, {"site": "Cd3", "mean": 2.41, "tensor": [[2.4, 0.02, 0], [0.04, 2.37, 0.05], [-0.03, 0.03, 2.47]]}, {"site": "B1", "mean": 2.07, "tensor": [[2.59, 0, 0.55], [0, 3.21, 0], [0.47, 0, 0.4]]}, {"site": "B2", "mean": 2.06, "tensor": [[2.75, 0.71, 0.68], [0.46, 2.18, -0.74], [0.74, -0.72, 1.25]]}, {"site": "O1", "mean": -1.86, "tensor": [[-2.56, 0, -0.32], [0, -1.63, 0], [-0.23, 0, -1.41]]}, {"site": "O2", "mean": -1.88, "tensor": [[-2.29, 0.62, -0.06], [0.43, -1.91, -0.1], [-0.08, -0.06, -1.44]]}, {"site": "O3", "mean": -1.89, "tensor": [[-2.3, 0.36, -0.49], [0.39, -1.54, 0.14], [-0.54, 0.09, -1.84]]}, {"site": "O4", "mean": -1.89, "tensor": [[-1.67, -0.1, -0.07], [-0.1, -2.29, 0.51], [-0.09, 0.52, -1.72]]}, {"site": "O5", "mean": -1.86, "tensor": [[-1.77, -0.47, -0.13], [-0.52, -2.44, -0.14], [-0.1, -0.08, -1.38]]}, {"site": "F", "mean": -1.42, "tensor": [[-1.59, 0, -0.07], [0, -1.45, 0], [-0.08, 0, -1.2]]}], "infrared_active_frequencies_cm-1": [49, 55, 59, 75, 79, 84, 87, 114, 121, 123, 133, 150, 151, 167, 178, 186, 192, 197, 212, 220, 242, 250, 253, 258, 260, 274, 289, 295, 304, 316, 330, 331, 343, 577, 581, 585, 597, 607, 608, 712, 713, 722, 934, 936, 954, 1225, 1228, 1237, 1278, 1329, 1338], "permittivity_that_each_adds": [0.05, 0.78, 1.29, 0.68, 0.08, 0.0, 0.05, 0.0, 0.24, 0.02, 0.0, 0.62, 0.19, 0.21, 0.7, 0.19, 0.07, 0.24, 0.65, 0.17, 0.49, 0.0, 0.93, 0.23, 0.0, 0.08, 0.04, 0.02, 0.03, 0.03, 0.05, 0.03, 0.04, 0.0, 0.01, 0.0, 0.01, 0.01, 0.0, 0.04, 0.0, 0.02, 0.0, 0.0, 0.0, 0.03, 0.15, 0.21, 0.02, 0.0, 0.0], "other_optical_frequencies_cm-1": [], "highest_polar_longitudinal_frequency_cm-1": 1350}, "ground_state": {"method": "r²SCAN", "program": "dft", "energy_above_hull_meV_per_atom": 1, "magnetic_order": "none"}, "notes_on_the_results": {"notes": ["Of the 8.74 that the ions add to the mean permittivity, 1.29 comes from the vibration at 59 cm⁻¹ (kinetic energy 69% Cd and 30% O), 0.93 from that at 253 cm⁻¹ (47% O, 25% F and 20% Cd) and 0.78 from that at 55 cm⁻¹ (74% Cd and 25% O). The polar vibrations' mean frequency, weighted by what each adds and taken over inverse squares, is 98 cm⁻¹.", "The lowest optical vibration's kinetic energy is 64% Cd and 34% O, and the highest one's 70% B and 30% O."]}, "run_times": {"this_property": ["r²SCAN DFPT Γ-point phonons, permittivity and Born charges with their ground state (18 atoms, 81 k-points, further k-points of its own for the field's response): 60 s on 16 vCPUs (AMD EPYC)."]}}